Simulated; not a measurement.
{"film": "amorphous In–Ga–Zn oxide (In:Ga:Zn = 2:1:1)", "defect": "one or two trapped holes", "series": "Trapped holes in amorphous In–Ga–Zn oxide (In:Ga:Zn = 2:1:1), from site to site", "method": "Plane-wave PAW DFT in our DFT code, at the one k-point (¼, ¼, ¼) and at the film's own fixed lattice. r²SCAN found the structures, with the middle of a smooth cutoff at 330 eV in the searches and then at 540 eV. HSE06, DD-PBE0 and HISS are single points at those structures, at 510 eV. DD-PBE0 has 1/ε∞ = 0.267 of exact exchange, by the film's calculated ε∞, and HISS is a double range-separated hybrid. An even number of electrons was relaxed without spin, and then tested for a lower magnetic state in r²SCAN, but not in the hybrids. \"HSE06, relaxed\" is no single point, but has each structure converged again in HSE06. At each charge DFT relaxed starting structures about the site. Where a first round of those gave a form of the wanted sort, with an even number of electrons, a learned potential proposed more. The lowest form of that sort was taken, which needn't be the lowest in the cell. Where hops were searched, it then settled, step by step, into any lower minimum that it reaches with its charge kept, either over less than 0.2 eV or, if that minimum is no hop away, by a way no higher than its lowest hop. The film wasn't annealed about it. No atom comes or goes, and charge 0 is the perfect film. At +2 two O are bonded, as a peroxide. The first starts lay within about 3.5 Å of the chosen O, and were followed wherever they relaxed to. At +1 one hole is trapped, within 4.2 Å of the chosen O, and may lie on other atoms. A single hole counts as trapped if two atoms have at least 0.45 of its spin in r²SCAN, by Hirshfeld's moments. r²SCAN tends to spread a hole, and to distort the film too little about it. It may find none where a hybrid would, and the hybrids' single points may bind one too weakly. That, or a missed form, would make the correlation energy U too low. So a hole was also relaxed in HSE06 directly, with the metals pushed back from one O near the defect, and the spin set there. It began from r²SCAN's lowest minimum, or from the form with no hole, and r²SCAN's starts may include its result. In \"HSE06, relaxed\", levels and comparisons between sites take the lower of the two forms, unless that hole went over 4.2 Å away. Where it's over 0.1 eV the lower, those comparisons leave out the other methods' values that involve this charge, as a film's means always do. They leave out those values in every method where HSE06's hole didn't stay at the defect, and r²SCAN's lies over 0.2 eV above one that spread or went elsewhere. A formation energy has the Fermi level at the same method's conduction edge and has Kumagai and Oba's correction for a charge's images. A level (q/q′) is the Fermi level at which those charges' lowest forms tie. Unless they say otherwise, levels are counted from the same method's conduction edge in the perfect cell, with its atoms at rest, so a positive one is in the band. The valence edge is that cell's highest filled level, and a level under it means that the holes would rather be in the band. Two charges' forms may lie at different places, and what is calculated from both then includes the energy of that move. The edges are from a 2×2×2 mesh through Γ. Electrons that spread over more than a quarter of the atoms are the band's, and give no value. Atoms' charges and spins, lengths and harmonic wavenumbers are r²SCAN's, the last with all but the defect's own atoms held. A free energy adds the ideal gases, those atoms' modes and an O₂'s spin states, less the chosen O's three modes for each O of the film that those atoms include or replace, and no other change in the film's vibrations or edges. To see whether the glass itself had relaxed, each of r²SCAN's forms was undone and relaxed, which can miss a gain. A form one hop away wasn't, and may include one. It's the end of a hop that was recorded, and others may end lower. In, Ga and Zn count as bonded to O, F or N within 2.65, 2.35 and 2.5 Å, and to Cl within 0.35 more. Two anions are bonded within 2.1 Å, or 2.3 with Cl. A metal's count of O leaves out an added O₂. Its bond to O is broken or made if it passes that length by 0.15 Å on both sides. Coordinates are in Å from the middle of the defect's anions, or from the O that has most of a lone hole, as are a form's distances to the chosen site and to other forms. The film's change leaves out any atom that is added or taken out, with its bonds.", "film's_making": "The film is modelled by 8 cubic, periodic and stoichiometric cells of 171 atoms, with no surface and no hydrogen of their own. A learned potential cooled each from a melt, at 10 K/ps from 1,900 to 700 K, at no pressure. r²SCAN relaxed the cells to zero pressure, though a cube keeps a shear stress of about 1 GPa, and aged them: it put a vacancy (neutral, and +2) or a proton at each O, or a hydride beside each metal atom, relaxed, undid that and relaxed again, and kept any form that was over 0.04 eV lower with no O–O or metal–metal bond. A wider search can still find lower ones. A sputtered or ALD film isn't made so, and its structure may differ.", "known_errors": "At 30 sites of ten such defects in three compositions, r²SCAN's search was repeated with up to twice the starts and other random shakes. Of their 55 forms, 51 kept their energy within 0.05 eV. The other four differed by 0.3 to 0.5 eV (20 to 35% of r²SCAN's mean gap), two each way, so a search can miss a lower form. In cells four times as large, relaxed again in r²SCAN at the lower cutoff and with no new search, 55 formation energies moved by 0.13 eV, and 39 levels by 0.12 (root mean squares; both about 9% of that gap). Those of charged added O, of two holes and of two trapped electrons moved by up to 0.5. One lone hole spread further there. At the same structures, 16 r²SCAN levels differed in VASP by 0.04 eV, and 47 formation energies by 0.08 (root mean squares; 3 and 6% of that gap). From each method's conduction edge, 27 two-electron levels of added O, and of N, F or Cl in an O's place, lay on average 0.60 eV higher in r²SCAN than in the RPA with G₀W₀'s edge, and 0.42 higher in HSE06 (20 and 14% of G₀W₀'s gap). DD-PBE0's and HISS's differed from the RPA's by 2 and 4% of it (root mean squares).", "lab_check": "No energy or level of this defect in an amorphous film was compared with a measurement, so those and their trends with composition are unchecked. We found no sound measured energy of a peroxide of In, Ga or Zn. In crystals, the enthalpies of making Li₂O₂, SrO₂ and BaO₂ from their metals' oxides and O₂ were compared with measured ones, at 298 K and with r²SCAN's harmonic modes. HSE06's were too high by 0.29 eV for each added O (a root mean square; 49% of their size), which misses our bar of 0.2 eV, DD-PBE0's by 49%, HISS's by 41% and r²SCAN's by 27%. HSE06's changes between metals were off by 17% of the measured changes, within our bar of 50%. In crystalline β-Ga₂O₃ a spin resonance is put down to a hole that traps itself on one O, though that is disputed. r²SCAN's search found none there, which is a miss. HSE06's direct relaxation was added after that, and so doesn't count, but traps one, with its level 0.14 eV (3% of the gap) over the valence edge. HSE06's gap of amorphous InGaZnO₄ is 21% under measured ones, and DD-PBE0's and HISS's are 8 to 9% over.", "cell": {"atoms": "In36 Ga18 Zn18 O99", "side_Å": 13.11, "film's_density_g/cm³": 6.1}, "site": "cell 7, site 136, an O that was chosen for having the largest share of its cell's highest filled level in r²SCAN", "that_O_in_the_perfect_film": {"its_metals_(and_how_many_O_each_has)": "Zn at 1.92 Å (3 O), Zn at 1.98 Å (4 O), Zn at 2.09 Å (5 O), In at 2.13 Å (5 O)", "Bader_charge_e": -1.29, "electron's_potential_energy_over_the_mean_at_O_eV": 0.25, "atoms_within_3.5_Å_of_it_xyz": "O 0.00 0.00 0.00; Zn -0.53 -1.80 0.38; Zn -0.17 1.20 1.56; Zn -1.92 0.48 -0.66; In 1.32 1.15 -1.22; O 0.65 2.60 0.33; O -2.40 -1.43 0.28; O -1.89 1.94 0.85; O -1.37 0.57 -2.55; O 0.93 -2.93 0.61; O 2.02 -0.24 -2.57; O 0.82 0.77 3.11; O 3.23 1.20 -0.30"}, "cell's_gap_eV": {"r²SCAN": 1.35, "HSE06": 2.47, "DD-PBE0": 3.33, "HISS": 3.39, "HSE06, relaxed": 2.51}, "calculated_static_permittivity_in_the_correction": 13.8, "charges": [{"charge": "+2", "starting_structures": "44, of which 4 shared their charge with a band, or had no bond to hold it", "it_is": "a peroxide ion", "bonds": ["O–O at 1.502 Å"], "its_anions": [{"atom": "O", "its_metals_(and_how_many_O_each_has)": "Ga at 1.92 Å (4 O), In at 2.34 Å (6 O)", "Bader_charge_e": -0.74}, {"atom": "O", "its_metals_(and_how_many_O_each_has)": "Ga at 1.89 Å (4 O), Zn at 2.06 Å (5 O)", "Bader_charge_e": -0.7}], "from_the_chosen_site_Å": 4.17, "film's_change": {"furthest_move": "O by 1.01 Å", "move_over_0.5_Å": "2 O and 1 In", "bonds_broken": "3 In–O"}, "atoms_within_3.5_Å_xyz": "O -0.71 0.04 -0.23; O 0.71 -0.04 0.23; Ga 0.95 -1.63 -0.77; Ga -1.88 0.99 0.97; Zn 0.90 0.07 2.28; O -1.02 0.54 2.46; In -1.06 0.30 -2.53; O 0.54 -1.11 -2.50; O 0.06 -2.96 0.09; O 0.24 1.95 -2.25; O -2.88 0.59 -1.57; Zn -0.69 3.15 -1.00; O 0.88 3.32 0.14; O -2.11 2.71 0.32", "its_own_atoms'_wavenumbers_cm⁻¹": [820, 598, 502, 301, 277, 199], "formation_energy_eV": {"r²SCAN": 2.8, "HSE06": 3.04, "DD-PBE0": 3.78, "HISS": 3.92, "HSE06, relaxed": 3.1}, "of_which_the_images'_correction_in_r²SCAN_eV": 0.41}, {"charge": "+1", "starting_structures": "11, of which 9 spread the hole over many atoms", "atoms_with_at_least_0.1_of_the_hole's_spin": [{"atom": "O", "its_metals_(and_how_many_O_each_has)": "Ga at 1.88 Å (5 O), Zn at 1.98 Å (5 O), In at 2.64 Å (6 O)", "Bader_charge_e": -0.95, "spin": 0.58}, {"atom": "O", "its_metals_(and_how_many_O_each_has)": "Ga at 1.87 Å (4 O), Ga at 2.09 Å (5 O), In at 2.22 Å (6 O)", "Bader_charge_e": -1.17, "spin": 0.3, "from_the_first_Å": 2.38}], "from_the_chosen_site_Å": 3.07, "film's_change": {"furthest_move": "O by 0.28 Å"}, "atoms_within_3.5_Å_xyz": "O 0.00 0.00 0.00; Ga -0.55 -1.54 -0.92; Zn -0.36 -0.08 1.95; O -2.27 -0.40 -0.61; In 0.75 2.12 -1.38; O 1.68 0.50 -2.36; O 1.60 -0.51 2.44; O 1.10 -2.50 -1.35; Zn 2.47 -1.20 -1.45; O -2.29 0.33 2.12; O -0.83 -1.34 -2.78; O -1.23 1.69 -2.51; O -0.50 3.22 -0.20; Ga -3.16 0.71 0.61; O -1.32 -3.05 -0.17; O 2.69 1.96 -0.36; In 3.02 0.67 1.33", "formation_energy_eV": {"r²SCAN": 1.53, "HSE06": 1.85, "DD-PBE0": 2.23, "HISS": 2.31, "HSE06, relaxed": 1.87}, "of_which_the_images'_correction_in_r²SCAN_eV": 0.1, "the_hole_as_it_relaxed_in_HSE06_directly,_with_that_method's_lengths_and_spins": {"atoms_with_at_least_0.1_of_the_hole's_spin": [{"atom": "O", "its_metals_(and_how_many_O_each_has)": "Zn at 1.97 Å (4 O), Zn at 2.01 Å (4 O), In at 2.22 Å (5 O)", "spin": 0.83}], "from_the_chosen_site_Å": 3.04, "from_the_other_charges'_forms_Å": {"+2": 5.0}, "film's_change": {"furthest_move": "O by 0.38 Å", "bonds_broken": "1 In–O and 1 Zn–O", "bonds_made": "1 Zn–O"}, "formation_energy_eV": {"HSE06, relaxed": 2.17}}}], "between_the_charges'_forms_in_r²SCAN_Å": {"+2 and +1": 1.5}, "levels_from_the_conduction_edge_eV": {"(+2/0)": {"r²SCAN": -1.4, "HSE06": -1.52, "DD-PBE0": -1.89, "HISS": -1.96, "HSE06, relaxed": -1.55}, "(+2/+1)": {"r²SCAN": -1.27, "HSE06": -1.19, "DD-PBE0": -1.56, "HISS": -1.61, "HSE06, relaxed": -1.23}, "(+1/0)": {"r²SCAN": -1.53, "HSE06": -1.85, "DD-PBE0": -2.23, "HISS": -2.31, "HSE06, relaxed": -1.87}}, "those_levels_over_the_valence_edge_eV": {"(+2/0)": {"r²SCAN": -0.05, "HSE06": 0.95, "DD-PBE0": 1.43, "HISS": 1.43, "HSE06, relaxed": 0.96}, "(+2/+1)": {"r²SCAN": 0.08, "HSE06": 1.28, "DD-PBE0": 1.77, "HISS": 1.78, "HSE06, relaxed": 1.28}, "(+1/0)": {"r²SCAN": -0.18, "HSE06": 0.62, "DD-PBE0": 1.1, "HISS": 1.08, "HSE06, relaxed": 0.64}}, "correlation_energy_U,_the_second_electron's_level_less_the_first's_eV": {"r²SCAN": -0.26, "HSE06": -0.66, "DD-PBE0": -0.67, "HISS": -0.7, "HSE06, relaxed": -0.64}, "notes": ["In r²SCAN the level (+2/0) is under the valence edge, so that charge's holes would rather be in the band.", "In r²SCAN the level (+1/0) is under the valence edge, so that charge's holes would rather be in the band."], "note_on_the_runs": "A run of rough relaxations has up to four, with the time of all and the steps of the longest.", "run_times": ["rough r²SCAN relaxations of a search, in our DFT code, 25 runs (171 atoms): 115 to 2,675 s each on 4 vCPUs (AMD EPYC, Intel Xeon).", "relaxations with a learned potential, and not DFT (171 atoms): 6 s on one shared H100.", "r²SCAN relaxation and single point, in our DFT code, 2 runs (171 atoms): 155 to 1,349 s each on 8 vCPUs (AMD EPYC, Intel Xeon).", "single points in HSE06, DD-PBE0, HISS, with the search for lower states, in our DFT code, 2 runs (171 atoms): 56 to 130 s each on one H100.", "HSE06 relaxation and single point, in our DFT code, 3 runs (171 atoms): 24 to 60 s each on one H100.", "r²SCAN force constants by finite differences, in our DFT code, 2 runs (171 atoms): 594 to 750 s each on 8 vCPUs (Intel Xeon).", "r²SCAN relaxation and single point, in our DFT code (171 atoms): 12 s on one H200.", "rough r²SCAN relaxations of a search, in our DFT code (171 atoms): 77 s on 8 vCPUs (AMD EPYC).", "single points in HSE06, DD-PBE0, HISS, with the search for lower states, in our DFT code (171 atoms): 38 s on one H200.", "HSE06 relaxation and single point, in our DFT code (171 atoms): 22 s on one H200.", "single points in r²SCAN, HSE06, DD-PBE0, HISS, with the search for lower states, in our DFT code (171 atoms): 121 s on one H200.", "single points in HSE06, with the search for lower states, in our DFT code (171 atoms): 41 s on one H200."]}